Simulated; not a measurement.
{"pair": "Nb–Ag", "atomic_numbers": [41, 47], "series": ["Short-range repulsion between Nb and another atom", "Short-range repulsion between Ag and another atom"], "about": "The energy of two neutral atoms as they're pushed together, over that of the separate atoms in the same method. It sets how an ion scatters and slows in plasma etching, sputtering and implantation. Each value is that of the lowest electronic state found with the nuclei at rest. A real collision can be too fast to stay in that state, and can eject electrons, and in a solid the neighbours change the last few eV.", "method": "All-electron calculations in PySCF, spin-unrestricted, with scalar relativity (spin-free X2C), Gaussian nuclei, density fitting and no spin–orbit coupling. The basis is Dyall's uncontracted all-electron triple-zeta one, to which we added even-tempered diffuse functions, and d and f functions in its gaps. It has no counterpoise correction. Of the functionals, r²SCAN is the main one, and only ωB97M-V has a term for dispersion.", "search": "At each distance r²SCAN searched the spins and the numbers of filled σ, π, δ and φ orbitals, in the like double-zeta basis, with real orbitals and the symmetry C2v. It moved one electron at a time, tried the neighbouring distances' configurations and orbitals, and tried opposite spins on the two atoms. The other methods ranked up to twelve of its configurations within 2 eV of its lowest, in that basis. Its own lowest few and each of theirs were then run in the triple-zeta basis, where each method gives its lowest. They all start from r²SCAN's orbitals, so they can miss a state that it puts higher or lacks, as where Hartree–Fock would part the two spins further, or slide into another of the same symmetry. No solution's stability was tested, so one may be a saddle point, and too high. For each free atom, up to eight within 2 eV were run in every method. A d-block atom was also run from every high-spin filling of its s and d orbitals, and of their hybrids. Under about 100 eV, Hartree–Fock then made a like search of its own for the pair, and gives the lower of its two results. MP2 and CCSD(T) weren't run on that search's states.", "correlated_methods": "CCSD(T) is unrestricted MP2 in the triple-zeta basis, plus the difference between CCSD(T) and MP2 in the double-zeta one, without its highest empty orbitals. For the pair it's the lowest over the configurations that are lowest in r²SCAN, ωB97M-V or MP2. A run with an amplitude over 0.6 has broken down, and isn't counted, for the pair or for an atom. CCSD(T) also needs the same Hartree–Fock determinant in both bases. So under 100 eV it isn't given where a jump in the difference between their MP2 correlation energies suggests otherwise, as at about 0.2% of points. MP2 and CCSD(T) correlate the outer 32 of the 88 electrons, and are given only at distances where a gap still lies between those and the rest. In MP2 tests of four heavy pairs that freeze shallow shells, that raised the repulsion by up to 4% at 20 to 110 eV, and by up to 16% at a few eV.", "formulas": "ZBL, Kr–C and Molière aren't calculations of this pair. They're the general screened Coulomb formulas that simulators of sputtering and implantation use, with the last two on Firsov's screening length, as in SDTrimSP's manual (Mutzke et al., report IPP 2019-02).", "numerical_checks": "A sample of 89 pairs was searched again, about twice as widely. Atoms with open d shells are the hardest to search, and there is one such atom in 39 of those pairs, and two in 14. Of the sample's 1845 distances, the second search was over 0.05 eV lower at 5 (at worst by 0.08 eV, for Mg–La at 2.2 Å, or 4% of its energy of 2.11 eV), and the first at 4 (at worst by 0.12 eV, for Br–Zr at 2 Å, or 7.1% of its energy of -1.67 eV). At 24 test geometries of 12 pairs, a much finer grid, exact integrals on the same density, and dropping fewer nearly dependent functions each moved r²SCAN's repulsion by at most 0.004 eV, and at most 0.7%.", "lab_check": "This sort of pair hasn't been checked against measurements, which we have only for pairs of noble gases. Pairs of noble gases missed our check against 26 curves of 14 pairs, which were fitted to the scattering of fast beams between 1954 and 1974, and mostly come from one review (Leonas, Sov. Phys. Usp. 15, 266 (1973)). At the middles of those curves, from 0.4 to 78 eV, r²SCAN's closest approach is off by a mean 5.4% (the mark was 5%, the signed mean is +3.7% and the worst 13%), CCSD(T)'s by 5.4% and the ZBL formula's by 9.7%. In its changes between pairs, of a mean 0.61 Å, r²SCAN is off by 21% (the mark was a third), with the right sign in 219 of the 222 over 0.1 Å.", "free_atoms_in_r²SCAN": {"Nb": {"spin": 5, "highest_filled_level_eV": -3.62}, "Ag": {"spin": 1, "highest_filled_level_eV": -4.94}}, "energies_eV": [{"distance_Å": 0.3, "r²SCAN": 11306.3, "LDA": 11278.4, "PBE0": 11299.2, "ωB97M-V": 11305.0, "Hartree–Fock": 11319.0, "ZBL": 11618.3, "Kr–C": 11010.9, "Molière": 11723.4}, {"distance_Å": 0.35, "r²SCAN": 7768.0, "LDA": 7744.7, "PBE0": 7763.3, "ωB97M-V": 7768.3, "Hartree–Fock": 7783.7, "ZBL": 7772.3, "Kr–C": 7352.7, "Molière": 8193.9}, {"distance_Å": 0.4, "r²SCAN": 5383.6, "LDA": 5364.2, "PBE0": 5379.4, "ωB97M-V": 5382.6, "Hartree–Fock": 5395.7, "ZBL": 5382.1, "Kr–C": 5070.4, "Molière": 5905.0}, {"distance_Å": 0.45, "r²SCAN": 3806.6, "LDA": 3791.1, "PBE0": 3803.8, "ωB97M-V": 3806.2, "Hartree–Fock": 3816.5, "MP2": 3810.5, "CCSD(T)": 3811.1, "ZBL": 3831.3, "Kr–C": 3588.6, "Molière": 4349.1}, {"distance_Å": 0.5, "r²SCAN": 2783.9, "LDA": 2771.7, "PBE0": 2781.8, "ωB97M-V": 2783.9, "Hartree–Fock": 2791.6, "MP2": 2786.9, "CCSD(T)": 2787.5, "ZBL": 2789.3, "Kr–C": 2595.1, "Molière": 3254.9}, {"distance_Å": 0.6, "r²SCAN": 1594.8, "LDA": 1585.5, "PBE0": 1593.2, "ωB97M-V": 1594.9, "Hartree–Fock": 1601.5, "MP2": 1596.7, "CCSD(T)": 1597.4, "ZBL": 1557.8, "Kr–C": 1429.2, "Molière": 1885.8}, {"distance_Å": 0.7, "r²SCAN": 945.7, "LDA": 938.4, "PBE0": 944.5, "ωB97M-V": 945.9, "Hartree–Fock": 951.6, "MP2": 947.2, "CCSD(T)": 947.9, "ZBL": 917.0, "Kr–C": 829.9, "Molière": 1127.4}, {"distance_Å": 0.8, "r²SCAN": 555.8, "LDA": 550.2, "PBE0": 554.9, "ωB97M-V": 555.9, "Hartree–Fock": 560.1, "MP2": 556.2, "CCSD(T)": 557.0, "ZBL": 561.3, "Kr–C": 500.9, "Molière": 688.7}, {"distance_Å": 0.9, "r²SCAN": 331.0, "LDA": 326.9, "PBE0": 330.4, "ωB97M-V": 331.1, "Hartree–Fock": 334.3, "MP2": 330.9, "CCSD(T)": 331.6, "ZBL": 354.2, "Kr–C": 311.0, "Molière": 427.6}, {"distance_Å": 1.0, "r²SCAN": 202.9, "LDA": 199.7, "PBE0": 202.6, "ωB97M-V": 203.0, "Hartree–Fock": 205.9, "MP2": 202.5, "CCSD(T)": 203.2, "ZBL": 229.4, "Kr–C": 197.3, "Molière": 268.8}, {"distance_Å": 1.1, "r²SCAN": 127.7, "LDA": 124.9, "PBE0": 127.5, "ωB97M-V": 127.8, "Hartree–Fock": 130.6, "MP2": 127.1, "CCSD(T)": 127.8, "ZBL": 151.8, "Kr–C": 127.2, "Molière": 170.7}, {"distance_Å": 1.2, "r²SCAN": 81.86, "LDA": 79.26, "PBE0": 81.71, "ωB97M-V": 81.9, "Hartree–Fock": 84.92, "MP2": 81.05, "CCSD(T)": 81.87, "ZBL": 102.5, "Kr–C": 82.97, "Molière": 109.3}, {"distance_Å": 1.3, "r²SCAN": 53.02, "LDA": 50.55, "PBE0": 52.97, "ωB97M-V": 53.07, "Hartree–Fock": 56.14, "MP2": 51.8, "CCSD(T)": 52.95, "ZBL": 70.44, "Kr–C": 54.66, "Molière": 70.49}, {"distance_Å": 1.4, "r²SCAN": 34.43, "LDA": 32.08, "PBE0": 34.51, "ωB97M-V": 34.58, "Hartree–Fock": 37.76, "MP2": 33.34, "CCSD(T)": 34.37, "ZBL": 49.21, "Kr–C": 36.28, "Molière": 45.73}, {"distance_Å": 1.5, "r²SCAN": 22.28, "LDA": 20.09, "PBE0": 22.47, "ωB97M-V": 22.56, "Hartree–Fock": 25.89, "MP2": 21.25, "CCSD(T)": 22.24, "ZBL": 34.89, "Kr–C": 24.24, "Molière": 29.81}, {"distance_Å": 1.6, "r²SCAN": 14.27, "LDA": 12.29, "PBE0": 14.57, "ωB97M-V": 14.65, "Hartree–Fock": 18.05, "MP2": 13.53, "CCSD(T)": 14.28, "ZBL": 25.08, "Kr–C": 16.27, "Molière": 19.53}, {"distance_Å": 1.8, "r²SCAN": 5.426, "LDA": 3.807, "PBE0": 5.749, "ωB97M-V": 5.85, "Hartree–Fock": 8.878, "MP2": 4.975, "CCSD(T)": 5.463, "ZBL": 13.43, "Kr–C": 7.429, "Molière": 8.47}, {"distance_Å": 2.0, "r²SCAN": 1.404, "LDA": 0.09, "PBE0": 1.736, "ωB97M-V": 1.797, "Hartree–Fock": 4.271, "MP2": 1.292, "CCSD(T)": 1.377, "ZBL": 7.478, "Kr–C": 3.437, "Molière": 3.72}, {"distance_Å": 2.2, "r²SCAN": -0.438, "LDA": -1.51, "PBE0": -0.156, "ωB97M-V": -0.15, "Hartree–Fock": 1.931, "MP2": -0.516, "CCSD(T)": -0.501, "ZBL": 4.294, "Kr–C": 1.607, "Molière": 1.65}, {"distance_Å": 2.4, "r²SCAN": -1.217, "LDA": -2.106, "PBE0": -1.011, "ωB97M-V": -1.106, "Hartree–Fock": 0.676, "MP2": -1.289, "CCSD(T)": -1.319, "ZBL": 2.523, "Kr–C": 0.758, "Molière": 0.738}], "closest_approach": {"about": "The turning point of a head-on collision with that energy in the centre-of-mass frame, by interpolating each method's energies.", "values": [{"energy_eV": 1, "distance_Å": {"r²SCAN": 2.032, "LDA": 1.933, "PBE0": 2.061, "ωB97M-V": 2.065, "Hartree–Fock": 2.331, "MP2": 2.024, "CCSD(T)": 2.03, "ZBL": 2.764, "Kr–C": 2.326, "Molière": 2.324}, "formulas'_errors_in_%_of_r²SCAN's_distance": {"ZBL": 36.0, "Kr–C": 14.4, "Molière": 14.4}, "of_the_methods_but_Hartree–Fock": {"spread_in_%_of_r²SCAN's_distance": 6.5, "against_ZBL": "all stop the atoms closer together"}}, {"energy_eV": 3, "distance_Å": {"r²SCAN": 1.901, "LDA": 1.832, "PBE0": 1.919, "ωB97M-V": 1.924, "Hartree–Fock": 2.093, "MP2": 1.888, "CCSD(T)": 1.901, "ZBL": 2.334, "Kr–C": 2.036, "Molière": 2.053}, "formulas'_errors_in_%_of_r²SCAN's_distance": {"ZBL": 22.8, "Kr–C": 7.1, "Molière": 8.0}, "of_the_methods_but_Hartree–Fock": {"spread_in_%_of_r²SCAN's_distance": 4.8, "against_ZBL": "all stop the atoms closer together"}}, {"energy_eV": 10, "distance_Å": {"r²SCAN": 1.677, "LDA": 1.64, "PBE0": 1.684, "ωB97M-V": 1.686, "Hartree–Fock": 1.767, "MP2": 1.664, "CCSD(T)": 1.678, "ZBL": 1.899, "Kr–C": 1.724, "Molière": 1.76}, "formulas'_errors_in_%_of_r²SCAN's_distance": {"ZBL": 13.3, "Kr–C": 2.8, "Molière": 4.9}, "of_the_methods_but_Hartree–Fock": {"spread_in_%_of_r²SCAN's_distance": 2.8, "against_ZBL": "all stop the atoms closer together"}}, {"energy_eV": 30, "distance_Å": {"r²SCAN": 1.432, "LDA": 1.415, "PBE0": 1.433, "ωB97M-V": 1.433, "Hartree–Fock": 1.46, "MP2": 1.424, "CCSD(T)": 1.431, "ZBL": 1.545, "Kr–C": 1.447, "Molière": 1.499}, "formulas'_errors_in_%_of_r²SCAN's_distance": {"ZBL": 7.9, "Kr–C": 1.1, "Molière": 4.7}, "of_the_methods_but_Hartree–Fock": {"spread_in_%_of_r²SCAN's_distance": 1.3, "against_ZBL": "all stop the atoms closer together"}}, {"energy_eV": 100, "distance_Å": {"r²SCAN": 1.155, "LDA": 1.149, "PBE0": 1.154, "ωB97M-V": 1.155, "Hartree–Fock": 1.162, "MP2": 1.153, "CCSD(T)": 1.155, "ZBL": 1.206, "Kr–C": 1.156, "Molière": 1.22}, "formulas'_errors_in_%_of_r²SCAN's_distance": {"ZBL": 4.5, "Kr–C": 0.1, "Molière": 5.7}, "of_the_methods_but_Hartree–Fock": {"spread_in_%_of_r²SCAN's_distance": 0.5, "against_ZBL": "all stop the atoms closer together"}}, {"energy_eV": 300, "distance_Å": {"r²SCAN": 0.92, "LDA": 0.917, "PBE0": 0.919, "ωB97M-V": 0.92, "Hartree–Fock": 0.922, "MP2": 0.92, "CCSD(T)": 0.92, "ZBL": 0.938, "Kr–C": 0.908, "Molière": 0.976}, "formulas'_errors_in_%_of_r²SCAN's_distance": {"ZBL": 2.0, "Kr–C": -1.3, "Molière": 6.1}, "of_the_methods_but_Hartree–Fock": {"spread_in_%_of_r²SCAN's_distance": 0.3, "against_ZBL": "all stop the atoms closer together"}}, {"energy_eV": 1000, "distance_Å": {"r²SCAN": 0.689, "LDA": 0.688, "PBE0": 0.689, "ωB97M-V": 0.689, "Hartree–Fock": 0.69, "MP2": 0.69, "CCSD(T)": 0.69, "ZBL": 0.683, "Kr–C": 0.665, "Molière": 0.724}, "formulas'_errors_in_%_of_r²SCAN's_distance": {"ZBL": -0.9, "Kr–C": -3.6, "Molière": 5.0}, "of_the_methods_but_Hartree–Fock": {"spread_in_%_of_r²SCAN's_distance": 0.3, "against_ZBL": "all stop the atoms farther apart"}}, {"energy_eV": 3000, "distance_Å": {"r²SCAN": 0.4877, "LDA": 0.487, "PBE0": 0.4876, "ωB97M-V": 0.4877, "Hartree–Fock": 0.4881, "MP2": 0.4879, "CCSD(T)": 0.4879, "ZBL": 0.4882, "Kr–C": 0.4773, "Molière": 0.514}, "formulas'_errors_in_%_of_r²SCAN's_distance": {"ZBL": 0.1, "Kr–C": -2.1, "Molière": 5.5}, "of_the_methods_but_Hartree–Fock": {"spread_in_%_of_r²SCAN's_distance": 0.2, "against_ZBL": "all stop the atoms closer together"}}]}, "momentum_transfer_cross_section": {"about": "The classical scattering integral of 1 − cos θ over the impact area, at that energy in the centre-of-mass frame, by our own quadrature. A calculated curve counts only where it's positive, so the pair's attraction is left out. The nuclear stopping is the energy that the moving atom loses to one at rest, integrated over the impact area, and so is that area times half its loss in a head-on collision. It's for the elements' mean masses, and leaves out electronic stopping.", "values": [{"energy_eV": 100, "area_Å²": {"r²SCAN": 4.81, "LDA": 4.75, "PBE0": 4.8, "ωB97M-V": 4.8, "MP2": 4.77, "CCSD(T)": 4.8, "ZBL": 5.3, "Kr–C": 4.81, "Molière": 5.29}, "formulas'_errors_in_%_of_r²SCAN's_area": {"ZBL": 10.3, "Kr–C": 0.2, "Molière": 10.1}, "nuclear_stopping": {"Nb on Ag": {"energy_in_the_laboratory_eV": 186, "eV_Å²": {"r²SCAN": 445.0, "ZBL": 490.0}}, "Ag on Nb": {"energy_in_the_laboratory_eV": 216, "eV_Å²": {"r²SCAN": 516.0, "ZBL": 569.0}}}}, {"energy_eV": 300, "area_Å²": {"r²SCAN": 3.1, "LDA": 3.08, "PBE0": 3.1, "ωB97M-V": 3.1, "MP2": 3.1, "CCSD(T)": 3.1, "ZBL": 3.27, "Kr–C": 3.06, "Molière": 3.48}, "formulas'_errors_in_%_of_r²SCAN's_area": {"ZBL": 5.5, "Kr–C": -1.4, "Molière": 12.4}, "nuclear_stopping": {"Nb on Ag": {"energy_in_the_laboratory_eV": 558, "eV_Å²": {"r²SCAN": 861.0, "ZBL": 908.0}}, "Ag on Nb": {"energy_in_the_laboratory_eV": 648, "eV_Å²": {"r²SCAN": 999.0, "ZBL": 1050.0}}}}, {"energy_eV": 1000, "area_Å²": {"r²SCAN": 1.8, "LDA": 1.79, "PBE0": 1.8, "ωB97M-V": 1.8, "MP2": 1.8, "CCSD(T)": 1.8, "ZBL": 1.8, "Kr–C": 1.7, "Molière": 2.01}, "formulas'_errors_in_%_of_r²SCAN's_area": {"ZBL": -0.2, "Kr–C": -5.6, "Molière": 11.3}, "nuclear_stopping": {"Nb on Ag": {"energy_in_the_laboratory_eV": 1861, "eV_Å²": {"r²SCAN": 1670.0, "ZBL": 1660.0}}, "Ag on Nb": {"energy_in_the_laboratory_eV": 2161, "eV_Å²": {"r²SCAN": 1940.0, "ZBL": 1930.0}}}}, {"energy_eV": 3000, "area_Å²": {"r²SCAN": 0.969, "LDA": 0.966, "PBE0": 0.968, "ωB97M-V": 0.969, "MP2": 0.97, "CCSD(T)": 0.97, "ZBL": 0.957, "Kr–C": 0.911, "Molière": 1.08}, "formulas'_errors_in_%_of_r²SCAN's_area": {"ZBL": -1.3, "Kr–C": -5.9, "Molière": 11.1}, "nuclear_stopping": {"Nb on Ag": {"energy_in_the_laboratory_eV": 5584, "eV_Å²": {"r²SCAN": 2690.0, "ZBL": 2660.0}}, "Ag on Nb": {"energy_in_the_laboratory_eV": 6483, "eV_Å²": {"r²SCAN": 3120.0, "ZBL": 3080.0}}}}]}, "electronic_states": {"about": "In r²SCAN. The screening is the energy as a share of the bare nuclei's repulsion. The spin is the excess of electrons with one spin over those with the other, or 2S. Where S² is well over S(S + 1), the determinant mixes several spin states, and its spin needn't be the true ground state's. Other methods' spins are given where their lowest configuration's differs. A dipole is positive if the second atom's end is. The next configuration's energy is over the lowest's, and is given only where one that was run lies within 1 eV. It has to differ in its numbers of σ, π, δ or φ electrons, or of doubly filled orbitals.", "values": [{"distance_Å": 0.3, "screening": 0.122, "electrons": "32 σ, 40 π, 12 δ, 4 φ", "spin": 0, "S²": 0.0, "highest_filled_level_eV": -5.08, "dipole_D": -0.66, "next_configuration_eV": 0.36, "starts_tried": 16}, {"distance_Å": 0.35, "screening": 0.098, "electrons": "33 σ, 38 π, 13 δ, 4 φ", "spin": 4, "S²": 6.01, "highest_filled_level_eV": -3.16, "dipole_D": -2.9, "spin_in_other_methods": {"LDA": 2}, "next_configuration_eV": 0.42, "starts_tried": 23}, {"distance_Å": 0.4, "screening": 0.0776, "electrons": "36 σ, 36 π, 12 δ, 4 φ", "spin": 0, "S²": 0.0, "highest_filled_level_eV": -4.19, "dipole_D": -0.82, "spin_in_other_methods": {"Hartree–Fock": 4}, "next_configuration_eV": 0.41, "starts_tried": 24}, {"distance_Å": 0.45, "screening": 0.0617, "electrons": "36 σ, 36 π, 13 δ, 3 φ", "spin": 2, "S²": 2.23, "highest_filled_level_eV": -3.42, "dipole_D": -1.46, "spin_in_other_methods": {"Hartree–Fock": 4, "MP2": 4}, "next_configuration_eV": 0.73, "starts_tried": 35}, {"distance_Å": 0.5, "screening": 0.0502, "electrons": "35 σ, 38 π, 14 δ, 1 φ", "spin": 6, "S²": 12.0, "highest_filled_level_eV": -4.21, "dipole_D": -2.36, "spin_in_other_methods": {"LDA": 4, "PBE0": 4, "ωB97M-V": 4, "MP2": 4, "CCSD(T)": 4}, "next_configuration_eV": 0.15, "starts_tried": 27}, {"distance_Å": 0.6, "screening": 0.0345, "electrons": "36 σ, 38 π, 14 δ", "spin": 4, "S²": 6.02, "highest_filled_level_eV": -4.03, "dipole_D": -4.59, "next_configuration_eV": 0.55, "starts_tried": 22}, {"distance_Å": 0.7, "screening": 0.0239, "electrons": "36 σ, 38 π, 14 δ", "spin": 4, "S²": 6.03, "highest_filled_level_eV": -4.05, "dipole_D": -4.43, "next_configuration_eV": 0.96, "starts_tried": 17}, {"distance_Å": 0.8, "screening": 0.016, "electrons": "36 σ, 38 π, 14 δ", "spin": 4, "S²": 6.04, "highest_filled_level_eV": -3.51, "dipole_D": -3.97, "next_configuration_eV": 0.7, "starts_tried": 23}, {"distance_Å": 0.9, "screening": 0.0107, "electrons": "36 σ, 38 π, 14 δ", "spin": 4, "S²": 6.04, "highest_filled_level_eV": -3.81, "dipole_D": -4.3, "next_configuration_eV": 0.91, "starts_tried": 24}, {"distance_Å": 1.0, "screening": 0.00731, "electrons": "36 σ, 38 π, 14 δ", "spin": 4, "S²": 6.04, "highest_filled_level_eV": -4.18, "dipole_D": -4.74, "next_configuration_eV": 0.84, "starts_tried": 24}, {"distance_Å": 1.1, "screening": 0.00506, "electrons": "36 σ, 38 π, 14 δ", "spin": 4, "S²": 6.04, "highest_filled_level_eV": -4.11, "dipole_D": -5.07, "next_configuration_eV": 0.58, "starts_tried": 18}, {"distance_Å": 1.2, "screening": 0.00354, "electrons": "36 σ, 38 π, 14 δ", "spin": 4, "S²": 6.03, "highest_filled_level_eV": -3.99, "dipole_D": -5.24, "next_configuration_eV": 0.29, "starts_tried": 20}, {"distance_Å": 1.3, "screening": 0.00248, "electrons": "36 σ, 38 π, 14 δ", "spin": 4, "S²": 6.02, "highest_filled_level_eV": -3.84, "dipole_D": -5.26, "spin_in_other_methods": {"Hartree–Fock": 6}, "next_configuration_eV": 0.06, "starts_tried": 20}, {"distance_Å": 1.4, "screening": 0.00174, "electrons": "37 σ, 37 π, 14 δ", "spin": 4, "S²": 6.01, "highest_filled_level_eV": -4.08, "dipole_D": -2.26, "spin_in_other_methods": {"Hartree–Fock": 6}, "next_configuration_eV": 0.06, "starts_tried": 20}, {"distance_Å": 1.5, "screening": 0.0012, "electrons": "37 σ, 37 π, 14 δ", "spin": 4, "S²": 6.01, "highest_filled_level_eV": -3.99, "dipole_D": -2.11, "spin_in_other_methods": {"Hartree–Fock": 6}, "next_configuration_eV": 0.11, "starts_tried": 19}, {"distance_Å": 1.6, "screening": 0.000823, "electrons": "37 σ, 37 π, 14 δ", "spin": 4, "S²": 6.01, "highest_filled_level_eV": -3.99, "dipole_D": -1.91, "next_configuration_eV": 0.11, "starts_tried": 19}, {"distance_Å": 1.8, "screening": 0.000352, "electrons": "37 σ, 37 π, 14 δ", "spin": 4, "S²": 6.01, "highest_filled_level_eV": -3.94, "dipole_D": -1.75, "next_configuration_eV": 0.08, "starts_tried": 21}, {"distance_Å": 2.0, "screening": 0.000101, "electrons": "37 σ, 37 π, 14 δ", "spin": 4, "S²": 6.02, "highest_filled_level_eV": -3.88, "dipole_D": -1.59, "next_configuration_eV": 0.12, "starts_tried": 23}, {"distance_Å": 2.2, "screening": -3.47e-05, "electrons": "37 σ, 37 π, 14 δ", "spin": 4, "S²": 6.03, "highest_filled_level_eV": -3.84, "dipole_D": -1.5, "next_configuration_eV": 0.06, "starts_tried": 21}, {"distance_Å": 2.4, "screening": -0.000105, "electrons": "37 σ, 37 π, 14 δ", "spin": 4, "S²": 6.05, "highest_filled_level_eV": -3.85, "dipole_D": -1.53, "next_configuration_eV": 0.01, "starts_tried": 21}]}, "convergence_with_the_basis": [{"distance_Å": 0.5, "r²SCAN_eV": {"double_zeta": 2803.8, "triple_zeta": 2783.9, "quadruple_zeta": 2774.9}, "triple_over_quadruple_in_%": 0.3}, {"distance_Å": 0.9, "r²SCAN_eV": {"double_zeta": 334.1, "triple_zeta": 331.0, "quadruple_zeta": 329.5}, "triple_over_quadruple_in_%": 0.4}, {"distance_Å": 1.4, "r²SCAN_eV": {"double_zeta": 34.99, "triple_zeta": 34.43, "quadruple_zeta": 34.14}, "triple_over_quadruple_in_%": 0.9}, {"distance_Å": 1.8, "r²SCAN_eV": {"double_zeta": 5.559, "triple_zeta": 5.426, "quadruple_zeta": 5.389}, "triple_over_quadruple_in_%": 0.7}], "against_VASP": {"about": "How close VASP's PAW files can come. These are other runs than those above: r²SCAN without spin and with Fermi smearing of 0.3 eV, for the pair and its atoms, so that both codes treat spin and occupations alike. The values are free energies. VASP had its PBE-made files, a cubic box of 11 Å and the stated cutoff. Its error is against PySCF with all electrons, and includes those of its frozen cores, its overlapping spheres, its cutoff and its box, and that of PySCF's basis. The box's reached 3.5% in tests with Cs, at 3 eV. VASP's error is given as a percentage only where the all-electron repulsion is over 3 eV. A null is a run that didn't converge or finish, as VASP's may not where its spheres overlap far.", "values": [{"distance_Å": 1.0, "all_electrons_eV": 201.5, "VASP_eV": {"Nb_pv and Ag at 400 eV": 149.8, "Nb_sv and Ag_pv at 400 eV": 195.1, "Nb_sv_GW and Ag_sv_GW at 900 eV": 221.8}, "error_in_%": {"Nb_pv and Ag at 400 eV": -25.7, "Nb_sv and Ag_pv at 400 eV": -3.2, "Nb_sv_GW and Ag_sv_GW at 900 eV": 10.1}}, {"distance_Å": 1.1, "all_electrons_eV": 126.2, "VASP_eV": {"Nb_pv and Ag at 400 eV": 99.63, "Nb_sv and Ag_pv at 400 eV": 123.3, "Nb_sv_GW and Ag_sv_GW at 900 eV": 135.2}, "error_in_%": {"Nb_pv and Ag at 400 eV": -21.1, "Nb_sv and Ag_pv at 400 eV": -2.3, "Nb_sv_GW and Ag_sv_GW at 900 eV": 7.1}}, {"distance_Å": 1.2, "all_electrons_eV": 80.16, "VASP_eV": {"Nb_pv and Ag at 400 eV": 67.33, "Nb_sv and Ag_pv at 400 eV": 78.24, "Nb_sv_GW and Ag_sv_GW at 900 eV": 83.73}, "error_in_%": {"Nb_pv and Ag at 400 eV": -16.0, "Nb_sv and Ag_pv at 400 eV": -2.4, "Nb_sv_GW and Ag_sv_GW at 900 eV": 4.4}}, {"distance_Å": 1.3, "all_electrons_eV": 51.17, "VASP_eV": {"Nb_pv and Ag at 400 eV": 46.23, "Nb_sv and Ag_pv at 400 eV": 49.98, "Nb_sv_GW and Ag_sv_GW at 900 eV": 52.66}, "error_in_%": {"Nb_pv and Ag at 400 eV": -9.6, "Nb_sv and Ag_pv at 400 eV": -2.3, "Nb_sv_GW and Ag_sv_GW at 900 eV": 2.9}}, {"distance_Å": 1.4, "all_electrons_eV": 32.63, "VASP_eV": {"Nb_pv and Ag at 400 eV": 31.87, "Nb_sv and Ag_pv at 400 eV": 32.21, "Nb_sv_GW and Ag_sv_GW at 900 eV": 33.2}, "error_in_%": {"Nb_pv and Ag at 400 eV": -2.3, "Nb_sv and Ag_pv at 400 eV": -1.3, "Nb_sv_GW and Ag_sv_GW at 900 eV": 1.8}}, {"distance_Å": 1.5, "all_electrons_eV": 20.66, "VASP_eV": {"Nb_pv and Ag at 400 eV": 21.58, "Nb_sv and Ag_pv at 400 eV": 20.81, "Nb_sv_GW and Ag_sv_GW at 900 eV": 20.83}, "error_in_%": {"Nb_pv and Ag at 400 eV": 4.5, "Nb_sv and Ag_pv at 400 eV": 0.7, "Nb_sv_GW and Ag_sv_GW at 900 eV": 0.8}}, {"distance_Å": 1.6, "all_electrons_eV": 12.86, "VASP_eV": {"Nb_pv and Ag at 400 eV": 14.08, "Nb_sv and Ag_pv at 400 eV": 13.24, "Nb_sv_GW and Ag_sv_GW at 900 eV": 12.89}, "error_in_%": {"Nb_pv and Ag at 400 eV": 9.5, "Nb_sv and Ag_pv at 400 eV": 3.0, "Nb_sv_GW and Ag_sv_GW at 900 eV": 0.2}}, {"distance_Å": 1.8, "all_electrons_eV": 4.275, "VASP_eV": {"Nb_pv and Ag at 400 eV": 4.945, "Nb_sv and Ag_pv at 400 eV": 4.529, "Nb_sv_GW and Ag_sv_GW at 900 eV": 4.27}, "error_in_%": {"Nb_pv and Ag at 400 eV": 15.7, "Nb_sv and Ag_pv at 400 eV": 5.9, "Nb_sv_GW and Ag_sv_GW at 900 eV": -0.1}}, {"distance_Å": 2.0, "all_electrons_eV": 0.434, "VASP_eV": {"Nb_pv and Ag at 400 eV": 0.677, "Nb_sv and Ag_pv at 400 eV": 0.494, "Nb_sv_GW and Ag_sv_GW at 900 eV": 0.431}}, {"distance_Å": 2.2, "all_electrons_eV": -1.243, "VASP_eV": {"Nb_pv and Ag at 400 eV": -1.154, "Nb_sv and Ag_pv at 400 eV": -1.241, "Nb_sv_GW and Ag_sv_GW at 900 eV": -1.246}}, {"distance_Å": 2.4, "all_electrons_eV": -1.884, "VASP_eV": {"Nb_pv and Ag at 400 eV": -1.85, "Nb_sv and Ag_pv at 400 eV": -1.891, "Nb_sv_GW and Ag_sv_GW at 900 eV": -1.885}}]}, "run_times": ["a free atom's levels in PySCF, in r²SCAN and then Hartree–Fock, to choose its frozen core, 2 runs (1 atoms): 4 to 13 s each on 16 vCPUs (AMD EPYC).", "all-electron runs of a free atom in PySCF: a search of its configurations in r²SCAN, and then LDA, PBE0, ωB97M-V, Hartree–Fock, MP2 and CCSD(T), 2 runs (1 atoms): 135 to 170 s each on 16 vCPUs (AMD EPYC).", "all-electron runs of the pair at each distance in PySCF: a search of its configurations in r²SCAN, and then LDA, PBE0, ωB97M-V, Hartree–Fock, MP2 and CCSD(T) (2 atoms): 8,516 s on 32 vCPUs (AMD EPYC).", "a search of the pair's configurations, in all-electron Hartree–Fock in PySCF (2 atoms): 5,722 s on 16 vCPUs (Intel Xeon).", "all-electron runs of a free atom in PySCF, from each high-spin filling of its s and d orbitals: r²SCAN, LDA, PBE0, ωB97M-V, Hartree–Fock, MP2 and CCSD(T), 2 runs (1 atoms): 34 to 182 s each on 16 vCPUs (AMD EPYC).", "all-electron r²SCAN single points without spin in PySCF, of the pair and its atoms (2 atoms): 227 s on 16 vCPUs (Intel Xeon)."]}